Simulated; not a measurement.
{"formula": "V3O7(OH)", "space_group": "P2_1/m", "property": "refractive index and optical absorption", "method": {"name": "r²SCAN+rVV10 by independent particles, moved to HSE06's gap, without excitons, local fields, phonons or spin–orbit coupling", "program": "dft", "known_error": "In our tests on 54 crystals with direct gaps over 1.2 eV, it missed the refractive index measured below the gap by 3% on average, while Abbe numbers were about a quarter too high, and absorption near the edge was often only half the measured."}, "notes": ["Local fields would lower the index and the absorption most for light polarised perpendicular to its layers. In our tests on four layered semiconductors, that index less the one within the layers was 0.2 to 0.6 too high, so a large birefringence may be half the real one, and a small one many times too small or of the wrong sign.", "The onsets share the error of HSE06's gap. In our tests on 25 oxides of early transition metals to which it gave 2 to 4 eV, HSE06 missed the measured gap, mostly an edge of absorption, by 0.4 eV on average, and was usually too wide.", "Coordinates of k are in the reciprocal axes of the conventional cell.", "The remaining notes are on the crystal's structure and ground state.", "In our tests on thirteen oxides of pentavalent V, the gap in r²SCAN was from 13% narrower than the measured one to 30% wider, and more often wider."], "values": {"refractive_index_at_long_wavelengths": 2.27, "electronic_permittivity": 5.13, "refractive_index_at_589_nm": 2.37, "refractive_index_at_589_nm_by_polarisation": {"at 3° from a": 2.24, "along b": 2.38, "nearly perpendicular to the ab plane": 2.48}, "birefringence_at_long_wavelengths": 0.204, "birefringence_at_589_nm": 0.241, "abbe_number": 15, "onset_of_direct_absorption_at_1_per_μm_eV": 3.56, "onset_above_band_gap_eV": 0.17, "onset_of_direct_absorption_at_10_per_μm_eV": 3.59, "direct_absorption_at_589_nm_per_μm": 0, "efficiency_of_an_ideal_solar_cell_0.5_μm_thick_by_direct_absorption_percent": 1.0}, "structure": {"cell": {"a": 6.379, "b": 3.558, "c": 11.952, "beta": 104.4}, "sites": [["V", "2e", 0.1499, 0.25, 0.4197], ["V", "2e", 0.2589, 0.25, 0.6851], ["V", "2e", 0.3003, 0.25, 0.9634], ["O", "2e", 0.0938, 0.25, 0.8279], ["O", "2e", 0.171, 0.25, 0.0589], ["O", "2e", 0.279, 0.25, 0.3238], ["O", "2e", 0.3498, 0.25, 0.5578], ["O", "2e", 0.4709, 0.25, 0.789], ["O", "2e", 0.6133, 0.25, 0.0435], ["O", "2e", 0.8383, 0.25, 0.3252], ["O", "2e", 0.9314, 0.25, 0.5701], ["H", "2e", 0.9397, 0.25, 0.8237]], "relaxed_in": "r²SCAN+rVV10", "starting_structure": "a calculated one from the Open Quantum Materials Database"}, "ground_state": {"method": "r²SCAN+rVV10", "program": "dft", "energy_above_hull_meV_per_atom": 27, "magnetic_order": "none"}, "notes_on_the_results": {"notes": ["Every transition is moved up by 1.16 eV, which makes the least direct gap 3.56 eV, as in HSE06. The band gap in HSE06 is 3.38 eV, and without phonons nothing is absorbed between the two.", "The transition across r²SCAN+rVV10's least direct gap, at the zone-boundary point k = (0.5, 0, −0.5), is weak: its Kane energy 2|p|²/m is 0.78 eV, as a mean over polarisations. The first transition at that point whose mean Kane energy is 1 eV or more lies 1.53 eV higher. But absorption is strong just above that gap, so the transition across the least direct gap doesn't describe the edge.", "Some polarisation reaches 1 per μm at 3.56 eV, and at 3.88 eV all of them do, a spread of 0.32 eV. The first polarisation lies along b and the last at 25° from a, 90° apart.", "Up to 11 eV, the mean ε₂, smoothed by 0.1 eV, has peaks of 6.8 at 5.8 eV and 6.9 at 8.6 eV."]}, "run_times": {"this_property": ["HSE06 single point with band energies (24 atoms, 40 k-points, bands at 7 k-points): 33 s on 16 vCPUs (AMD EPYC).", "r²SCAN+rVV10 single point with independent-particle optics (24 atoms, 64 k-points, 180 bands, k·p interpolation between the k-points): 54 s on 16 vCPUs (Intel Xeon).", "r²SCAN+rVV10 single point with independent-particle optics (24 atoms, 64 k-points, 1 k-point for the optics, 63 empty bands): 26 s on 16 vCPUs (Intel Xeon).", "Together these used 30 vCPU-minutes."]}}